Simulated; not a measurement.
{"formula": "Sr2Co3O8", "space_group": "P-1", "property": "electric field gradients and quadrupole couplings", "method": {"name": "r²SCAN+U (U = 2.3 eV on Co)", "program": "dft", "known_error": "In our tests on 74 crystals, none a known magnet or with a U, 83 quadrupole couplings lay typically 10% from the measured ones, but small ones can be far off, and in four salts with nearly degenerate d orbitals Fe's Mössbauer splittings were mostly 1.6 to 3 times too large."}, "notes": ["The gradients are for atoms at rest. Vzz is the tensor's principal value of largest size. A coupling is the size of eQVzz/h, for the isotope's tabulated quadrupole moment Q (Stone, IAEA, INDC(NDS)-0833, 2021). A site's number counts its element's sites in the structure's order.", "The gradients are those of the magnetic state, whose order, uneven filling of the orbitals or slight distortion can give a site a gradient or an asymmetry that the structure's symmetry forbids. Where it makes a site's atoms differ, the largest is given. An NQR line leaves out the hyperfine field of that order, which would split it.", "The remaining notes are on the crystal's structure and ground state.", "In our tests on oxides, the gap in r²SCAN with a U missed measured ones by 0.5 eV on average, and was about as often too wide as too narrow.", "r²SCAN+U can choose the wrong magnetic order, or give one to a crystal that really has none.", "With a U, an order of the d orbitals can distort a crystal far more than it really does."], "caution": "The crystal's structure or ground state is in some doubt; see the notes after the results.", "values": {"sites": {"Sr": {"Vzz_1e21_V_per_m2": -12.2, "asymmetry": 0.49, "isotope": "87Sr", "quadrupole_coupling_size_MHz": 90.3, "highest_NQR_line_MHz": 14.8}, "Co1": {"Vzz_1e21_V_per_m2": -12.3, "asymmetry": 0.38, "Vzz_axis": "towards a neighbouring O", "isotope": "59Co", "quadrupole_coupling_size_MHz": 125, "highest_NQR_line_MHz": 26.4}, "Co2": {"Vzz_1e21_V_per_m2": -13.2, "asymmetry": 0.35, "Vzz_axis": "at 86° to its shortest bond (to O)", "isotope": "59Co", "quadrupole_coupling_size_MHz": 134, "highest_NQR_line_MHz": 28.3}, "O1": {"Vzz_1e21_V_per_m2": -9.81, "asymmetry": 0.54, "isotope": "17O", "quadrupole_coupling_size_MHz": 6.07, "highest_NQR_line_MHz": 1.73}, "O2": {"Vzz_1e21_V_per_m2": -8.3, "asymmetry": 0.73, "isotope": "17O", "quadrupole_coupling_size_MHz": 5.14, "highest_NQR_line_MHz": 1.42}, "O3": {"Vzz_1e21_V_per_m2": -4.3, "asymmetry": 0.08, "isotope": "17O", "quadrupole_coupling_size_MHz": 2.66, "highest_NQR_line_MHz": 0.797}, "O4": {"Vzz_1e21_V_per_m2": -9.13, "asymmetry": 0.68, "isotope": "17O", "quadrupole_coupling_size_MHz": 5.65, "highest_NQR_line_MHz": 1.58}}}, "structure": {"cell": {"a": 4.981, "b": 5.789, "c": 6.341, "alpha": 115.2, "beta": 106.97, "gamma": 90.52}, "sites": [["Sr", "2i", 0.1788, 0.7202, 0.4477], ["Co", "1a", 0, 0, 0], ["Co", "2i", 0.4961, 0.2542, 1], ["O", "2i", 0.1101, 0.6929, 0.8268], ["O", "2i", 0.1257, 0.1282, 0.8154], ["O", "2i", 0.3981, 0.0813, 0.1831], ["O", "2i", 0.4771, 0.5818, 0.1985]], "relaxed_in": "r²SCAN+U (U = 2.3 eV on Co)", "starting_structure": "a guess, made by putting other elements into another crystal's structure, and relaxing or resizing it with learned potentials"}, "ground_state": {"method": "r²SCAN+U", "program": "dft", "energy_above_hull_meV_per_atom": 70, "magnetic_order": "ferrimagnetic", "kind_of_order_is_decided_in_this_method": false}, "notes_on_the_results": {"notes": ["By Löwdin's projections, Co1's d orbitals hold 7.08 electrons, and dxy + dx²−y² − (dxz + dyz)/2 − dz² is −0.52, with z along the axis of Vzz; Co2's d orbitals hold 7.10 electrons, and dxy + dx²−y² − (dxz + dyz)/2 − dz² is −0.55, with z along the axis of Vzz. These counts move charge from anions to cations, so they compare only between sites with like neighbours, and to about 0.03 electron. A positive imbalance makes Vzz more positive, but uneven p orbitals, which aren't counted, often outweigh it.", "The remaining notes are on the crystal's structure and ground state.", "The crystal's relaxation began in space group C2/m with 13 atoms in the primitive cell, and didn't keep that symmetry.", "Learned potentials relaxed some other structures of this formula and put them higher, and DFT didn't calculate them, so one may still be lower.", "The magnetic order is undecided, since the lowest states are too close to rank with confidence.", "The gap depends on the order: in r²SCAN+U and on the same k-points, another state, with opposed spins and no net moment, has a gap that is 0.11 eV wider.", "The electrons with a U may settle in several states, and this is the lowest that a search found in this cell."]}, "run_times": {"this_property": ["r²SCAN+U single point with electric field gradients (13 atoms, 288 k-points, spin-polarised): 82 s on 16 vCPUs (AMD EPYC).", "r²SCAN+U single point (13 atoms, 288 k-points, spin-polarised): 91 s on 16 vCPUs (AMD EPYC).", "Together these used 46 vCPU-minutes."]}}